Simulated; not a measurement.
{"formula": "Ba3Zn4Ge2", "space_group": "C2/m", "property": "magnetic moments under pressure", "method": {"name": "r²SCAN, from cells of slightly less and more volume with the shape and atoms relaxed, at 0 K", "program": "dft", "known_error": "In our tests of r²SCAN on three strongly magnetic metals, the net moment's fall with pressure was within 12% of the measured one in two of them, but three times too small in YFe₂, and in 29 crystals whose d ln m/d ln V was 1 or more, another meta-GGA found no magnetic order in half, and typically differed by a factor of two in the rest."}, "caution": "The crystal's structure or ground state is in some doubt; see the notes after the results.", "structure": {"cell": {"a": 12.468, "b": 4.407, "c": 9.213, "beta": 96.99}, "sites": [["Ba", "2a", 0, 0, 0], ["Ba", "4i", 0.3361, 0, 0.3384], ["Zn", "4i", 0.0572, 0, 0.3849], ["Zn", "4i", 0.2779, 0, 0.9374], ["Ge", "4i", 0.3874, 0, 0.7212]], "relaxed_in": "r²SCAN", "starting_structure": "a calculated one from the Alexandria database"}, "values": {"log_moment_slope_with_log_volume": 1.26, "hydrostatic_bulk_modulus_GPa": 39.9}, "ground_state": {"method": "r²SCAN", "program": "dft", "energy_above_hull_meV_per_atom": 42, "magnetic_order": "ferromagnetic", "kind_of_order_is_decided_in_this_method": false}, "notes_on_the_results": {"notes": ["With 2% less and more volume (steps of 0.02 in ln V), and the shape and atoms relaxed, in the same magnetic order, the pressure changes by +0.83 and −0.76 GPa, which is a bulk modulus of 39.9 GPa. Each 1% of volume changes a by 0.37%, b by 0.28% and c by 0.34%, and the angles too.", "The integral of the spin density's size, which is 0.09 μB per atom, changes by −2.87% when squeezed and by +2.15% when stretched, so d ln m/d ln V is 1.26. The net moment changes by −0.021 and +0.015 μB per formula unit.", "The remaining notes are on the crystal's structure and ground state.", "The magnetic order is undecided, since no order with opposed spins was tried. DFT often gives a metal weak moments that the real one lacks, so this one's may not be real."]}, "run_times": {"this_property": ["r²SCAN relaxation in a fixed cell, 9 runs (9 atoms, 384 k-points, spin-polarised): from 35 s (2 steps) to 2.5 min (3 steps) on 16 vCPUs, summing to 10 min."]}}